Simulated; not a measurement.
{"formula": "NbO2", "space_group": "P4_2/mnm", "property": "dilute substitutional solute", "of": {"solute": "Ga"}, "method": {"name": "r²SCAN supercell, relaxed in a fixed cell and corrected for its strain", "program": "dft", "known_error": "In pure non-magnetic metals, plain r²SCAN missed 22 measured heats of solution by 0.13 eV on average and up to 0.5, 32 changes of volume by 0.6 Å³ and up to 3.8, with transition metals' the worst, and 18 bindings with a vacancy by 0.07 eV and up to 0.2, and all three heats at saturation were 0.3 to 0.7 eV too high; no compound was checked."}, "notes": ["One atom of Ga took the place of one of Nb or O in a supercell of 72 atoms that repeats every 9.9 Å, and the atoms were relaxed in the fixed cell. Each of two unlike sites was calculated.", "The remaining notes are on the crystal's structure and ground state.", "A real form can lie above another if it is made at high pressure or temperature. DFT can also misrank two forms, as r²SCAN puts rutile above anatase, and hcp Co above bcc."], "structure": {"cell": {"a": 4.94, "c": 2.895}, "sites": [["Nb", "2a", 0, 0, 0], ["O", "4f", 0.2873, 0.2873, 0]], "relaxed_in": "r²SCAN", "starting_structure": "a calculated one from the Materials Project"}, "values": {"heat_of_solution_from_its_element_eV": null, "heat_of_solution_at_saturation_eV": null, "change_of_volume_Å3_per_solute_atom": null}, "ground_state": {"method": "r²SCAN", "program": "dft", "energy_above_hull_meV_per_atom": 51, "magnetic_order": "none"}, "notes_on_the_results": {"notes": ["With the Ga on Nb, a check fails. The crystal itself has a lower form, into which the defect lets it relax. With the atom put back, the supercell of 72 atoms relaxes to 36 meV per atom under the crystal, or 2.59 eV in all. There Nb has moved furthest, by 0.19 Å, and to within 0.1 Å the space group is I4_1/a. So the numbers below are only as calculated, and none counts as a value.", "Its heat of solution on Nb is 1.29 eV, counted from α-Ga (space group Cmce). By these energies the host lies above a mixture of other phases, and so can't grow in equilibrium. The conditions that those would set stand in for its growth, with a chemical potential, counted from the element at 0 K, of −0.94 eV for Nb. The heat would be 4.63 eV on O. At saturation the heat on Nb is 1.44 eV, with chemical potentials, counted from the elements at 0 K, of −0.15 eV for Ga and −0.94 eV for Nb, in equilibrium with solid Nb₂O₃ (structure by analogy), solid Nb₁₂O₂₉ from the Materials Project and solid NbGa₃ from the Materials Project. That heat depends on how stable solid Nb₂O₃ really is, for which only a predicted structure was used. The higher the heat at saturation, the less dissolves. The host lies 28 meV per atom above its competing phases of other formulas, and is taken as level with them for the chemical potentials, which is a convention: setting them by the host and some of those phases could move a heat by many times that much.", "With the Ga on Nb, relaxing moves the nearest atoms: 6 O by between 0.08 Å inwards and 0.02 Å outwards. The Ga ends 0.06 Å off the site, and as nearest neighbours has 6 O at 1.95 to 2.05 Å. By the cell's stress and the host's bulk modulus, each atom of Ga would shrink the crystal by 2.2 Å³, or 19% of a mean atom's volume. The solute is set against the supercell relaxed without it, which lies 2.59 eV under the undistorted crystal. This state has no moments, and no run started with one on the solute.", "With the Ga on O, a check fails. The crystal itself has a lower form, into which the defect lets it relax. With the atom put back, the supercell of 72 atoms relaxes to 36 meV per atom under the crystal, or 2.59 eV in all. There Nb has moved furthest, by 0.19 Å, and to within 0.1 Å the space group is I4_1/a. That bears only on a much dearer site's figure.", "No site between the atoms was calculated. Each cell was relaxed again after the Ga had been pushed 0.3 Å off its place, so that no symmetry could hold it. That lowered the cell's energy by 1.21 eV for the lone Ga on Nb and 2.79 eV for the lone Ga on O, and the results above are for those forms. A lower form may still have been missed. Zero-point motion and the entropy of vibrations are left out.", "The remaining notes are on the crystal's structure and ground state.", "The crystal lies 51 meV per atom above another structure of this formula, one from the Materials Project in space group I4_1/a."]}, "run_times": {"this_property": ["Choice of a supercell: 3 s on 16 vCPUs (AMD EPYC).", "r²SCAN single point (6 atoms, 2,400 k-points): 11 s on 4 vCPUs (Intel Xeon Platinum 8488C).", "r²SCAN single point, 2 runs (6 atoms, 2,400 k-points): 11 to 12 s each on 4 vCPUs (AMD EPYC).", "r²SCAN single point, 11 runs (72 atoms): from 41 s (16 k-points, spin-polarised) to 4.8 min (200 k-points) on 16 vCPUs (AMD EPYC), summing to 25 min.", "r²SCAN single point (72 atoms, 200 k-points, spin-polarised): 7.0 min on 32 vCPUs (AMD EPYC).", "r²SCAN relaxation in a fixed cell, 9 runs (72 atoms, 16 k-points): from 29 s (9 steps) to 2.8 min (spin-polarised, 8 steps) on 16 vCPUs (AMD EPYC), summing to 13 min.", "Together these used 14 vCPU-hours.", "Its runs, timed or not, include those on the perfect crystal, but not any shared ones behind its elements' energies and its competing phases."]}}